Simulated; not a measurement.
{"material": "amorphous Y₉₀Hf₅Ta₅ oxide", "family": "amorphous high-κ oxides", "design": {"base": "Y", "second": "Ta", "second_percent": 5, "third": "Hf", "third_percent": 5, "fourth": null, "fourth_percent": 0, "nitrogen": 0}, "nominal_atomic_percent": {"Hf": 1.94, "O": 61.17, "Ta": 1.94, "Y": 34.95}, "method": "One cell of this glass, which learned potentials quenched from the melt and DFT then relaxed. One cell's values scatter about the glass's. Springs kept the hot anions from pairing. So fast a quench leaves more disorder than a real glass has, and the composition may really crystallise or unmix. VASP then calculated the cells in r²SCAN+rVV10 at one k-point, without spin. A cell counts as relaxed if no force is over 0.15 eV/Å. A learned potential proposes how the ions follow a strain or a field, and directions in which it slides are pinned. That can leave one cell's modulus a fifth too high. The moduli are Voigt's averages, an upper bound. Neighbours are counted within 1.32 times the cation's usual distance to its three nearest anions, and their means are over the cations. The mean bond length averages each kind of bond's median. The formation energy is from the elements' crystals and molecules, whose runs had their own cutoff and k-meshes, with no correction. The electrons' responses are plain r²SCAN's. The spectrum is of independent electrons on a finer mesh, with the empty bands raised by HSE06's shift. Tauc's line is fitted where α is 30,000 to 200,000 per cm, and no gap is given where it ends well below the cells' lowest transitions. The index is at 633 nm, from ε∞ in a finite field, with that spectrum's dispersion.", "check_against_measurements": {"summary": "Against measurements on dense films and bulk glasses of oxides and oxynitrides, this method's mean error, and its root-mean-square error in a change, were: density 1% low and 5% (45 cases); Young's modulus 18% low and 21% (29 cases); index 1% high and 3% (34 cases); dielectric constant κ 3% low and 37% (76 cases); Tauc gap 13% low and 23% (31 cases, and 1 with no value). Over amorphous materials of all sorts, they were 1% high and 2% for 50 bond lengths, and 1% high and 13% for 53 coordination numbers. No formation energy or thermal conductivity was compared.", "properties": {"density": {"bar": "met", "least_change_taken_as_resolved": "12%"}, "Young's modulus": {"bar": "missed, with an error in a change of 21% (23% among films), against a bar of 11% and 64% for predicting no change", "least_change_taken_as_resolved": "26%"}, "refractive index": {"bar": "missed, with an error in a change of 4.1% among films, against a bar of 3.5% and 19% for predicting no change", "least_change_taken_as_resolved": "7%"}, "dielectric constant κ": {"bar": "missed, with an error in a change of 37% (45% among films), against a bar of 15% and 90% for predicting no change", "least_change_taken_as_resolved": "57%"}, "Tauc gap": {"bar": "missed, with an error in a change of 23%, against a bar of 9% and 39% for predicting no change", "least_change_taken_as_resolved": "26%"}, "mean bond length": {"bar": "missed, with an error in a change of 2.7% among films, against a bar of 2% and 22% for predicting no change", "least_change_taken_as_resolved": "4%"}, "mean coordination number": {"bar": "missed, with an error in a change of 13% (15% among films), against a bar of 10% and 69% for predicting no change", "least_change_taken_as_resolved": "17%"}}}, "atoms_in_the_cell": {"Hf": 2, "O": 63, "Ta": 2, "Y": 36}, "density_g_per_cm3": 5.549, "youngs_modulus_gpa": 120.37, "mean_coordination": 6.05, "mean_bond_length_angstrom": 2.26, "formation_energy_ev_per_atom": -3.794, "bulk_modulus_gpa": 101.873, "shear_modulus_gpa": 46.187, "failures": [], "structure_from_the_learned_potential": {"cubic_cell_side_angstrom": 11.403, "positions_angstrom": {"Hf": [[7.009, 1.322, 2.378], [0.248, 2.577, 10.322]], "O": [[3.31, 10.958, 8.347], [9.791, 3.741, 3.48], [1.761, 1.93, 8.881], [7.248, 3.736, 6.597], [5.176, 9.146, 1.317], [6.622, 2.819, 3.657], [10.519, 1.945, 8.708], [9.016, 10.563, 8.786], [0.799, 4.351, 9.071], [3.022, 0.473, 10.901], [3.214, 2.113, 4.056], [7.777, 1.6, 9.923], [1.016, 7.303, 8.339], [7.076, 7.259, 10.357], [8.437, 1.243, 6.854], [9.98, 3.908, 6.471], [4.092, 5.044, 5.629], [5.624, 9.058, 5.005], [5.535, 1.292, 0.878], [0.602, 9.65, 4.478], [4.058, 4.139, 2.198], [9.515, 7.421, 7.937], [2.924, 11.402, 2.297], [10.632, 7.741, 2.784], [11.219, 0.946, 11.391], [6.156, 9.342, 8.278], [8.984, 4.991, 8.953], [3.677, 7.638, 3.396], [3.785, 5.415, 8.519], [10.44, 3.566, 0.207], [4.5, 6.142, 11.085], [4.263, 2.877, 10.298], [0.422, 9.971, 7.49], [0.906, 6.93, 5.542], [0.017, 0.12, 2.563], [8.571, 1.108, 1.184], [7.951, 8.993, 3.168], [0.215, 1.277, 5.788], [7.509, 6.308, 1.56], [3.73, 7.845, 7.08], [6.929, 3.542, 0.698], [7.159, 10.138, 10.799], [4.239, 2.176, 7.406], [6.055, 0.016, 6.379], [6.568, 3.877, 9.428], [8.538, 0.757, 3.793], [9.97, 6.471, 11.176], [5.888, 0.078, 3.483], [0.464, 9.597, 10.614], [1.137, 2.838, 2.543], [5.423, 0.802, 9.592], [1.186, 5.58, 3.21], [3.498, 10.993, 5.123], [6.764, 5.93, 4.237], [9.479, 9.497, 0.871], [1.697, 8.821, 1.586], [6.262, 6.386, 7.32], [9.544, 6.59, 5.296], [3.705, 8.756, 10.301], [1.587, 6.27, 0.166], [1.437, 4.3, 5.867], [9.415, 9.893, 5.612], [1.816, 3.253, 0.085]], "Ta": [[6.178, 2.46, 10.667], [3.503, 1.302, 9.031]], "Y": [[10.323, 0.033, 7.097], [1.422, 7.816, 3.611], [11.174, 8.057, 0.614], [7.052, 0.088, 8.297], [10.12, 9.949, 3.308], [0.553, 2.896, 7.179], [11.062, 5.071, 4.805], [10.425, 2.016, 2.077], [5.151, 6.955, 5.249], [1.774, 9.261, 8.973], [4.484, 9.859, 6.776], [8.594, 2.964, 8.32], [4.837, 1.393, 5.179], [2.951, 4.793, 10.395], [1.369, 10.904, 0.778], [8.018, 5.365, 10.979], [5.273, 4.242, 7.427], [8.563, 6.936, 3.406], [8.538, 2.675, 5.062], [3.456, 7.577, 0.86], [9.252, 11.245, 10.934], [4.917, 10.52, 10.995], [7.335, 8.589, 0.951], [3.229, 2.129, 1.535], [0.571, 4.703, 1.345], [6.123, 4.703, 2.484], [10.878, 6.063, 9.259], [8.058, 8.61, 9.007], [5.036, 7.234, 9.142], [2.31, 6.111, 7.01], [1.564, 0.403, 4.238], [2.748, 4.201, 4.027], [7.387, 10.412, 4.885], [8.309, 5.767, 6.875], [4.328, 9.869, 3.271], [10.926, 8.337, 6.402]]}}, "structure_relaxed_by_dft": {"cubic_cell_side_angstrom": 11.382, "positions_angstrom": {"Hf": [[7.028, 1.345, 2.354], [0.192, 2.663, 10.274]], "O": [[3.283, 10.928, 8.337], [9.823, 3.806, 3.39], [1.729, 1.939, 8.909], [7.232, 3.701, 6.58], [5.249, 9.124, 1.324], [6.651, 2.823, 3.65], [10.484, 1.908, 8.692], [9.047, 10.471, 8.781], [0.822, 4.357, 8.949], [3.042, 0.471, 10.904], [3.27, 2.054, 4.026], [7.759, 1.578, 9.897], [0.976, 7.29, 8.318], [6.826, 7.209, 10.346], [8.433, 1.216, 6.814], [9.972, 3.885, 6.419], [4.081, 5.02, 5.619], [5.67, 9.027, 5.038], [5.552, 1.231, 0.864], [0.646, 9.574, 4.46], [4.066, 4.076, 2.194], [9.505, 7.381, 7.872], [2.954, 11.322, 2.291], [10.621, 7.61, 2.721], [11.193, 1.091, 0.087], [6.146, 9.292, 8.376], [8.965, 4.985, 8.915], [3.709, 7.661, 3.369], [3.765, 5.386, 8.512], [10.346, 3.903, 11.313], [4.301, 6.123, 11.115], [4.223, 2.863, 10.316], [0.468, 9.957, 7.455], [0.934, 6.889, 5.511], [0.073, 0.064, 2.599], [8.57, 1.208, 1.131], [7.964, 8.939, 3.19], [0.219, 1.252, 5.745], [7.52, 6.264, 1.547], [3.714, 7.814, 7.074], [6.863, 3.529, 0.701], [7.245, 10.129, 10.829], [4.202, 2.171, 7.405], [6.076, 11.374, 6.403], [6.545, 3.871, 9.412], [8.629, 0.798, 3.724], [9.476, 7.134, 10.781], [5.957, 0.086, 3.504], [0.4, 9.678, 10.579], [1.137, 2.764, 2.571], [5.414, 0.796, 9.552], [1.269, 5.553, 3.18], [3.548, 10.955, 5.139], [6.767, 5.9, 4.259], [9.547, 9.642, 1.024], [1.676, 8.762, 1.525], [6.235, 6.351, 7.298], [9.56, 6.576, 5.28], [3.673, 8.777, 10.319], [1.086, 6.209, 11.336], [1.448, 4.26, 5.842], [9.441, 9.872, 5.598], [1.739, 3.272, 0.115]], "Ta": [[6.148, 2.433, 10.643], [3.475, 1.29, 9.04]], "Y": [[10.314, 0.01, 7.091], [1.453, 7.77, 3.573], [11.108, 8.071, 0.565], [7.085, 11.368, 8.329], [10.133, 9.874, 3.315], [0.554, 2.867, 7.147], [11.077, 5.078, 4.788], [10.4, 1.89, 2.201], [5.153, 6.93, 5.281], [1.755, 9.247, 8.974], [4.511, 9.826, 6.808], [8.556, 2.945, 8.304], [4.868, 1.392, 5.225], [2.824, 4.792, 10.347], [1.361, 10.898, 0.785], [7.899, 5.37, 10.886], [5.265, 4.234, 7.424], [8.556, 6.864, 3.41], [8.55, 2.678, 5.062], [3.536, 7.669, 0.915], [9.304, 11.264, 10.916], [4.978, 10.489, 10.969], [7.44, 8.567, 0.97], [3.244, 2.1, 1.508], [0.479, 4.619, 1.424], [6.11, 4.692, 2.493], [10.865, 6.06, 9.366], [8.186, 8.46, 9.171], [4.984, 7.243, 9.117], [2.281, 6.059, 7.018], [1.613, 0.356, 4.249], [2.768, 4.135, 4.023], [7.42, 10.398, 4.897], [8.308, 5.759, 6.852], [4.402, 9.869, 3.304], [10.94, 8.291, 6.409]]}}, "run_times": ["melt and quench on the learned potential PET-MAD-S 1.6 (with VASP's single points, to correct its pressure), 6 runs (98 to 103 atoms): 4,434 to 15,657 s each on 4 vCPUs (AMD EPYC).", "r²SCAN+rVV10 relaxation in VASP, 6 runs (98 to 103 atoms): 269 to 985 s each on 16 vCPUs (AMD EPYC, Intel Xeon).", "r²SCAN response to a field in VASP, 4 runs (98 to 103 atoms): 2,258 to 3,347 s each on 16 vCPUs (AMD EPYC).", "r²SCAN+rVV10 force constants in VASP, 4 runs (98 to 103 atoms): 551 to 1,050 s each on 16 vCPUs (AMD EPYC, Intel Xeon).", "r²SCAN+rVV10 elastic constants in VASP, 6 runs (98 to 103 atoms): 718 to 1,918 s each on 16 vCPUs (AMD EPYC).", "HSE06 levels in VASP, 4 runs (98 to 103 atoms): 278 to 460 s each on 16 vCPUs (AMD EPYC).", "r²SCAN optical spectrum in VASP, 4 runs (98 to 103 atoms): 836 to 1,218 s each on 16 vCPUs (AMD EPYC, Intel Xeon)."]}